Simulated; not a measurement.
{"formula": "AgBiS2", "space_group": "R-3m", "property": "lattice thermal conductivity", "of": {"temperature_K": 300}, "method": {"name": "harmonic phonons by finite displacements in r²SCAN", "program": "Our DFT code for the forces and phonopy 4.13 for the interpolation, with our own scripts for the force constants and sums", "known_error": "In our tests of r²SCAN, 11 of 136 crystals with a measured structure had an imaginary mode, and in 7 crystals whose lowest mode was at 20i to 73i cm⁻¹, VASP's lay within 9 cm⁻¹ of it."}, "notes": ["Wavevectors q are in the reciprocal axes of the conventional cell.", "The vibrations are calculated without spin–orbit coupling, which can shift them with such heavy atoms.", "The remaining notes are on the crystal's structure and ground state.", "A measured crystal that otherwise matches it is reported with a distortion to a lower symmetry, which the calculated one lacks.", "A real form can lie above another if it is made at high pressure or temperature. DFT can also misrank two forms, as r²SCAN puts rutile above anatase, and hcp Co above bcc.", "r²SCAN puts Cu's and Ag's filled d levels too high, so such a compound's gap is typically 0.6 to 1.1 eV too narrow, and can close.", "With spin–orbit coupling a gap in r²SCAN is usually too narrow, so it needn't be nearer the real one than the gap without."], "caution": "Some of these results are doubtful; see the notes after them.", "structure": {"cell": {"a": 4.027, "c": 19.014}, "sites": [["Ag", "3a", 0, 0, 0], ["Bi", "3b", 0, 0, 0.5], ["S", "6c", 0, 0, 0.2524]], "relaxed_in": "r²SCAN", "starting_structure": "a measured one from the Crystallography Open Database"}, "values": {"conductivity_W_per_m_K": null}, "ground_state": {"method": "r²SCAN", "program": "our DFT code", "energy_above_hull_meV_per_atom": 10, "magnetic_order": "none"}, "notes_on_the_results": {"notes": ["No conductivity was calculated, since the Boltzmann equation needs every phonon to be real.", "There are imaginary modes at 2 of the 8 wavevectors that were calculated. The lowest calculated mode is 47i cm⁻¹ at q = (0, 0, 3/2). It has 99% of its kinetic energy on S, and moves the atoms mostly perpendicular to c. S moves furthest. So the crystal would distort at 0 K, unless zero-point motion prevents it. Heat can make such a structure stable, which harmonic phonons can't show.", "The remaining notes are on the crystal's structure and ground state.", "The crystal's relaxation began in space group P-3m1 with 12 atoms in the primitive cell, and ended within 0.03 Å of the higher symmetry of space group R-3m.", "The crystal lies 10 meV per atom above another structure of this formula, one from our own calculations in space group P3_121."]}, "run_times": {"this_property": ["Our DFT code, r²SCAN single point, 7 runs (4 atoms, 864 k-points): 12 to 37 s each on 4 vCPUs (AMD EPYC), summing to 3.5 min.", "Our DFT code, r²SCAN single point, 27 runs: from 16 s (8 atoms, 432 k-points) to 52 s (16 atoms, 216 k-points) on 16 vCPUs (AMD EPYC), summing to 14 min.", "Our DFT code, r²SCAN DFPT permittivity and Born charges with their ground state (4 atoms, 196 k-points, 784-point k-mesh for the density and further k-points of its own for the field's response): 74 s on 4 vCPUs (AMD EPYC).", "phonopy, phonon spectrum and thermal properties from given force constants (4 atoms): 2 s on 4 vCPUs (Intel Xeon).", "phonopy, phonon density of states from given force constants (4 atoms): 2 s on 4 vCPUs (Intel Xeon).", "Together these used 4.0 vCPU-hours."]}}